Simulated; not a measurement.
{"material": "P6/mmm MgB₂(10-10) on Pm-3n Mo₃Ga(111)", "family": "joints between two conductors", "design": {"substrate": "Mo3Ga", "film": "MgB2", "fit": 1}, "method": "One abrupt interface between two stoichiometric slabs in vacuum, at 0 K, with the film strained to the substrate. Each crystal was relaxed beforehand in r²SCAN+rVV10 in VASP. The learned potential PET-MAD ranked its faces and endings, and with D3 chose the arrangement, and but for a ferromagnet set the film's thinning and inner displacements and each slab's far face, which DFT holds as they are. r²SCAN+rVV10 in our DFT code (PAW, 480 eV, dipole correction) relaxed up to 6 Å on each side of the interface, and the same atoms of each slab alone, for up to three pairs of endings. The values are those of the pair with the highest work of separation less what its two cuts cost in the potential.", "check_against_measurements": {"summary": "The works were compared with published values for 30 pairs. The 6 pairs of solid elements, whose values rest on estimated surface energies, were 0.27 J/m² off (root mean square), but the 24 of a metal on a carbide, nitride or boride, mostly measured as liquid drops and then raised by 28% (the median by which the solid metals' calculated surface energies exceed their liquids' measured surface tensions), were 1.3 J/m² too high on average, and their differences hardly beat predicting none (1.15 against 1.26 J/m²). The work functions of 41 faces, nearly all of elements, were 0.31 eV off, and 0.11 eV too low on average. Works between other compounds, and the distance, are unchecked. About a fifth of the library was added after this comparison: most of its magnets, ordered alloys and semimetals, every crystal of over 24 atoms, and those with Pr, Nd or a noble gas.", "properties": {"work of separation": {"bar": "missed, with an error in a change of 1.18 J/m², against a bar of 0.45 and 1.44 for predicting no change", "least_change_taken_as_resolved": "1.45 J/m²"}, "contact potential": {"bar": "missed, with an error in a change of 0.41 eV, against a bar of 0.30 and 0.82 for predicting no change", "least_change_taken_as_resolved": "0.45 eV"}}}, "known_limit": "Where a line on other endings gives only their values, their warnings weren't printed. Such an ending may have a field, charge in its bands, next to no gap or rearranged atoms, as about half of those in a test of junctions did.", "warnings": ["Nothing tests whether the two crystals would react, or whether this interface could be grown. Other faces, endings or oxygen contents can give very different values."], "caution": "Some of these results are doubtful; see the notes after them.", "substrate": {"formula": "Mo3Ga", "space_group": "Pm-3n", "lattice_lengths_A": [4.935, 4.935, 4.935], "face": "(111)", "cells_in_the_ending": 1, "outer_planes_before_relaxing": "Mo₃, Ga at 0.7 Å, Mo₃ at 1.4 Å, Ga at 2.1 Å", "bare_work_function_eV": 4.05}, "film": {"formula": "MgB2", "space_group": "P6/mmm", "lattice_lengths_A": [3.068, 3.068, 3.491], "face": "(10-10)", "cells_in_the_ending": 1, "outer_planes_before_relaxing": "B, B at 0.9 Å, Mg at 1.8 Å, B at 2.7 Å", "bare_work_function_eV": 4.62}, "fit": "4 cells of MgB₂(10-10) on 1 of Mo₃Ga(111), with [2-42-3] along [10-1], in 42.2 Å² and 96 atoms; the film is strained by −0.1% and −1.5% in the plane and +0.1% along its normal", "values": {"work_of_separation_J_per_m2": 5.97, "shortest_distance_across_A": 2.11, "contact_potential_eV": 0.57}, "standard_errors": {}, "definitions": {"work_of_separation_J_per_m2": "The energy to part the interface into two relaxed slabs, with the film still strained.", "shortest_distance_across_A": "The shortest distance between an atom of the substrate and one of the film.", "contact_potential_eV": "The film's work function less the substrate's, on the bare faces that join."}, "search": ["the learned potential PET-MAD, with D3's dispersion, relaxed 32 placings of 4 pairs of endings, and has a work of separation of 6.58 J/m² for this one", "Mo₃Ga ends, before relaxing and in one cell of its face, in Mo₃, Ga at 0.7 Å, Mo₃ at 1.4 Å, Ga at 2.1 Å", "MgB₂ ends, before relaxing and in one cell of its face, in B, B at 0.9 Å, Mg at 1.8 Å, B at 2.7 Å"], "other_endings": ["in the same DFT with Mo₃Ga ending in Ga, Mo₃ at 0.7 Å, Ga at 1.4 Å, Mo₃ at 2.1 Å, which ranks 0.76 J/m² behind: contact potential +0.27 eV and work of separation 5.22 J/m²"], "bonding": "shortest distance across 2.11 Å (B–Ga, the film's atom first); contacts within 1.17 times their covalent radii and 0.7 Å of both atoms' shortest: B–Ga 2.4 per nm² at 2.11 Å, B–Mo 61.6 per nm² at 2.22–2.74 Å, Mg–Mo 16.6 per nm² at 2.91–3.03 Å", "structure": {"cell_A": [[6.979, 0.0, 0.0], [-3.49, 6.044, 0.0], [0.0, 0.0, 38.4]], "symbols": "Ga Mo Mo Mo Ga Mo Mo Mo Ga Mo Mo Mo Ga Mo Mo Mo Ga Mo Mo Mo Ga Mo Mo Mo Ga Mo Mo Mo Ga Mo Mo Mo Ga Mo Mo Mo Mg B B Mg B B Mg B B Mg B B Mg B B Mg B B Mg B B Mg B B Mg B B Mg B B Mg B B Mg B B Mg B B Mg B B Mg B B Mg B B Mg B B Mg B B Mg B B Mg B B", "substrate_atoms": 36, "positions_from_the_learned_potential_A": [[0.0, 0.0, 6.58], [4.41, 3.4, 7.36], [1.83, 2.12, 7.37], [4.23, 0.52, 7.37], [-0.0, 4.03, 7.94], [2.69, 4.47, 8.61], [1.77, 0.09, 8.61], [6.02, 1.49, 8.6], [3.49, 2.02, 9.48], [0.87, 5.53, 10.06], [-1.73, 4.03, 10.06], [0.86, 2.53, 10.06], [0.0, 0.0, 10.75], [2.61, 0.48, 11.49], [5.26, 2.02, 11.49], [2.6, 3.54, 11.49], [0.0, 4.03, 12.2], [0.87, 1.51, 12.91], [5.23, -0.0, 12.91], [4.36, 4.53, 12.91], [3.5, 2.02, 13.63], [-0.89, 2.53, 14.35], [1.74, 4.02, 14.34], [-0.85, 5.53, 14.32], [3.45, 6.02, 15.04], [4.37, 3.65, 15.69], [1.69, 1.91, 15.67], [4.37, 0.48, 15.75], [0.27, 4.01, 16.63], [3.02, 4.92, 18.69], [-1.69, 5.82, 17.08], [-0.76, 1.5, 17.11], [3.44, 2.3, 17.51], [3.94, 0.11, 18.77], [-1.34, 3.48, 18.74], [1.21, 1.87, 18.8], [1.71, 5.64, 31.82], [-0.47, 4.88, 30.89], [0.84, 4.12, 30.12], [3.89, 0.35, 29.18], [0.84, 4.12, 28.32], [2.15, 3.37, 27.46], [1.71, 5.63, 26.58], [-0.47, 4.88, 25.69], [0.84, 4.12, 24.8], [3.89, 0.35, 23.95], [0.84, 4.12, 23.05], [2.15, 3.38, 22.19], [1.72, 5.63, 21.32], [-0.48, 4.88, 20.43], [0.86, 4.09, 19.52], [2.58, 1.1, 31.82], [0.4, 0.35, 30.89], [-1.78, 5.63, 30.12], [1.27, 1.86, 29.18], [-1.78, 5.63, 28.32], [-0.47, 4.88, 27.46], [2.58, 1.1, 26.58], [0.4, 0.34, 25.69], [-1.78, 5.63, 24.8], [1.27, 1.85, 23.94], [-1.78, 5.64, 23.05], [-0.47, 4.88, 22.19], [2.59, 1.1, 21.31], [0.39, 0.34, 20.37], [-1.77, 5.68, 19.45], [4.33, 4.12, 31.82], [2.15, 3.37, 30.89], [3.46, 2.61, 30.12], [3.02, 4.88, 29.18], [3.46, 2.61, 28.32], [4.76, 1.86, 27.46], [4.33, 4.12, 26.58], [2.15, 3.37, 25.69], [3.45, 2.61, 24.8], [3.02, 4.88, 23.95], [3.46, 2.61, 23.05], [4.77, 1.85, 22.18], [4.32, 4.13, 21.32], [2.17, 3.38, 20.41], [3.48, 2.64, 19.58], [-0.04, 2.61, 31.82], [4.77, 1.86, 30.89], [6.07, 1.1, 30.12], [-1.34, 3.37, 29.18], [6.07, 1.1, 28.32], [0.4, 0.35, 27.46], [-0.04, 2.61, 26.58], [4.76, 1.86, 25.69], [6.07, 1.1, 24.8], [-1.35, 3.36, 23.95], [6.07, 1.1, 23.04], [0.4, 0.34, 22.17], [-0.05, 2.62, 21.32], [4.76, 1.84, 20.39], [6.04, 1.11, 19.44]], "relaxed_positions_A": [[0.0, 0.0, 6.58], [4.41, 3.4, 7.36], [1.83, 2.12, 7.37], [4.23, 0.52, 7.37], [-0.0, 4.03, 7.94], [2.69, 4.47, 8.61], [1.77, 0.09, 8.61], [6.02, 1.49, 8.6], [3.49, 2.02, 9.48], [0.87, 5.53, 10.06], [-1.73, 4.03, 10.06], [0.86, 2.53, 10.06], [0.0, 0.0, 10.75], [2.61, 0.48, 11.49], [5.26, 2.02, 11.49], [2.6, 3.54, 11.49], [0.0, 4.03, 12.2], [0.87, 1.51, 12.91], [5.23, 0.0, 12.91], [4.36, 4.53, 12.91], [3.5, 2.01, 13.63], [-0.89, 2.53, 14.35], [1.74, 4.0, 14.32], [-0.86, 5.53, 14.33], [3.44, 6.03, 15.05], [4.4, 3.67, 15.71], [1.72, 1.91, 15.69], [4.35, 0.47, 15.78], [0.25, 4.0, 16.58], [3.02, 4.94, 18.72], [-1.68, 5.83, 17.09], [-0.79, 1.51, 17.15], [3.46, 2.34, 17.54], [3.96, 0.1, 18.77], [-1.34, 3.49, 18.76], [1.19, 1.88, 18.81], [1.72, 5.65, 31.89], [-0.46, 4.89, 30.96], [0.85, 4.14, 30.19], [3.9, 0.36, 29.25], [0.85, 4.14, 28.39], [2.16, 3.38, 27.53], [1.72, 5.65, 26.65], [-0.46, 4.89, 25.76], [0.85, 4.14, 24.87], [3.9, 0.36, 23.99], [0.84, 4.14, 23.11], [2.16, 3.39, 22.24], [1.73, 5.65, 21.34], [-0.47, 4.9, 20.47], [0.86, 4.09, 19.54], [2.59, 1.12, 31.89], [0.41, 0.36, 30.96], [-1.77, 5.65, 30.19], [1.28, 1.87, 29.25], [-1.77, 5.65, 28.39], [-0.46, 4.89, 27.53], [2.59, 1.11, 26.65], [0.41, 0.36, 25.76], [-1.77, 5.65, 24.87], [1.28, 1.87, 23.99], [-1.77, 5.65, 23.1], [-0.46, 4.89, 22.23], [2.6, 1.12, 21.32], [0.4, 0.36, 20.41], [-1.76, 5.7, 19.47], [4.33, 4.14, 31.89], [2.16, 3.38, 30.96], [3.46, 2.63, 30.19], [3.03, 4.89, 29.25], [3.46, 2.62, 28.39], [4.77, 1.87, 27.53], [4.33, 4.14, 26.65], [2.15, 3.38, 25.76], [3.46, 2.62, 24.87], [3.03, 4.89, 24.0], [3.47, 2.63, 23.11], [4.77, 1.87, 22.23], [4.33, 4.15, 21.34], [2.18, 3.4, 20.46], [3.49, 2.66, 19.62], [-0.03, 2.63, 31.89], [4.77, 1.87, 30.96], [6.08, 1.11, 30.19], [-1.34, 3.38, 29.25], [6.08, 1.11, 28.39], [0.41, 0.36, 27.53], [-0.03, 2.62, 26.65], [4.77, 1.87, 25.76], [6.08, 1.11, 24.87], [-1.34, 3.38, 24.0], [6.08, 1.11, 23.1], [0.41, 0.36, 22.22], [-0.04, 2.63, 21.35], [4.77, 1.86, 20.45], [6.05, 1.13, 19.48]], "largest_force_eV_per_A": 0.043}, "notes_on_the_results": {"warnings": ["The interface has rearranged, moving an atom of Mo in Mo₃Ga by 1.6 Å. The work includes that, and another search could end elsewhere."]}, "run_times": ["structure search with the learned potential PET-MAD and D3 (96 atoms): 310 s on 16 vCPUs (AMD EPYC).", "r²SCAN+rVV10 relaxation of a slab in our DFT code, 5 runs (36 to 96 atoms): 55 to 379 s each on 16 vCPUs (AMD EPYC, Intel Xeon).", "r²SCAN+rVV10 single point of a slab in our DFT code, 5 runs (36 to 96 atoms): 33 to 176 s each on 16 vCPUs (AMD EPYC, Intel Xeon)."]}